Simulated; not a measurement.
{"formula": "MnRh5Pt6", "space_group": "Immm", "property": "magnetic ground state among collinear orders", "method": {"name": "r²SCAN", "program": "dft", "known_error": "On metals of V to Ni other than oxides and halides in our tests, it told rightly whether a magnet has a net moment or is an antiferromagnet in 82 of 96, made strong magnets' net moments 14% too large on average, and gave moments to 13 of 22 that have no magnetic order. Its competing phases and elements may have used any of our builds. Put on one zero, their energies agreed within 0.13 meV per atom in nine of ten, but about one magnetic run in fifty ended in another state."}, "notes": ["The moments are spins alone, and a site's is that within a sphere whose radius is about 0.4 of its atom's shortest bond.", "A label such as Rh1 counts that element's sites, in the structure's order.", "The values with spin–orbit coupling rest on a further run, with no atom moved and the spins started along c. All the others leave it out.", "Plain r²SCAN's moments in the antiferromagnetic metals that we tested were about right where the measured ones are large, but 1 to 2 μB too high where those are about 2 μB or less. Plain r²SCAN also gives moments, small or large, to many metals that have no magnetic order.", "The magnetic orders were compared without spin–orbit coupling, which is strong on Rh, and can change which is lowest."], "caution": "Some of these results are doubtful; see the notes after them.", "structure": {"cell": {"a": 3.87, "b": 7.773, "c": 11.604}, "sites": [["Mn", "2a", 0, 0, 0], ["Rh", "2d", 0.5, 0, 0.5], ["Rh", "4i", 0, 0, 0.3362], ["Rh", "4j", 0.5, 0, 0.1659], ["Pt", "4h", 0, 0.2527, 0.5], ["Pt", "8l", 0, 0.2475, 0.1669]], "relaxed_in": "r²SCAN", "starting_structure": "a calculated one from the Alexandria database"}, "values": {"magnetic_order": "antiferromagnetic", "kind_of_order_is_decided_in_this_method": true, "net_moment_μB_per_formula_unit": 0.0, "site_moments_μB": {"Mn": [3.95, -3.95], "Rh1": [0.83, -0.83], "Rh2": [0.33, -0.33], "Rh3": [0.36, -0.36]}, "with_spin_orbit": {"sizes_of_spin_moments_μB": {"Mn": 3.93, "Rh": {"from": 0.21, "to": 0.73}}}, "without_it_on_the_same_k_points": {"sizes_of_spin_moments_μB": {"Mn": 3.95, "Rh": {"from": 0.27, "to": 0.81}}}, "list_of_orders": [{"order": "the ground state's order (spins opposed in none of the Mn–Mn pairs at 3.87 Å and all at 7.24 Å)", "energy_meV_per_magnetic_atom": -33}, {"order": "parallel spins", "energy_meV_per_magnetic_atom": 0}, {"order": "spins opposed in none of the Mn–Mn pairs at 3.87 Å and half at 7.24 Å", "energy_meV_per_magnetic_atom": 55}, {"order": "spins opposed in all of the Mn–Mn pairs at 3.87 Å and half at 7.24 Å", "energy_meV_per_magnetic_atom": 58}]}, "ground_state": {"method": "r²SCAN", "program": "dft", "energy_above_hull_meV_per_atom": 37}, "notes_on_the_results": {"notes": ["By their coarse meshes of k-points, the list's energies can be several meV off.", "Spins are parallel out to 3.87 Å, and opposed in all of the Mn–Mn pairs at 7.25 Å and in none at 7.74 Å. The spins form alternating (001) layers, 5.8 Å apart.", "This is the lowest state found from five collinear starts. The list's distances and energies, per Mn, are from rougher runs with fewer k-points, on the structure relaxed from parallel spins. With the two compared states relaxed and with the full k-points, this state lies 37 meV per Mn below the state whose large Mn spins are parallel."]}}